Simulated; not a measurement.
{"material": "amorphous SiO₂/largely crystalline HfO₂ with an oxide layer of 50% Nd and 50% U, at 3.6×10¹⁴ cations/cm²", "family": "thinner and thicker dipole layers between amorphous silica and largely crystalline hafnia", "design": {"dopant": "U", "codopant": "Nd", "share": 50, "cations": 4}, "added_cations_1e14_per_cm2": {"Nd": 1.81, "U": 1.81}, "method": "Learned potentials made this structure. NEP89 quenched the two films, and PET-MAD relaxed them, and then, with every mass set to 25 u, melted the middle of the stack at 5000 K, held it at 3200 K for 4.5 ps, cooled it to 1400 K in 9 ps and then to 100 K, and relaxed it. r²SCAN in our DFT code at 500 eV (PAW, Γ point, dipole correction) then relaxed it for up to 12 steps, towards 0.12 eV/Å. Atoms tagged 0 stayed where the potentials put them, and those tagged 2 moved as one body. The undoped stacks' and crystalline oxides' values were calculated beforehand in our DFT code, with the same PAW files. A threshold shift is the vacuum step of a blank, which is the same stack with a layer of HfO₂, less this stack's. The learned potential is poor for open 4f shells, so it melted La in place of Nd, and only the DFT relaxation tells the two apart. There Nd is trivalent, with its 4f electrons held in the core, so their levels are left out of the gap. The blank's layer has as many cations as this one. What HSE06 adds to the blank is taken from a blank with eight. No cell was tested for whether bonds still join the silica to the hafnia.", "check_against_measurements": "At this dose the method failed its check. With La, Al and Y, mean shifts from the blank were 0.165 V off, where predicting no shift gives 0.166, though the three came out in the measured order. From the stack with no layer, which wasn't the check's zero, they were 0.05 V off. The measured values were interpolated or scaled from other doses, and the other elements and quantities are unchecked at this one. No measured shift was compared for Nd. No measured shift was compared for U.", "limits": "There is no silicon channel, gate metal or fixed charge, and the layer was put at the interface by hand. The potentials have no explicit long-range electrostatics. PET-MAD's energies favour large dipoles more than r²SCAN's do, so it probably exaggerates differences between layers. The slab's free faces can set its gap. The melt's height is fixed by an assumed volume for each oxide, which the added thickness mostly repeats.", "note": "This is one small glass. Its step scatters from glass to glass by 0.6 to 1.2 V, depending on the layer, so only the mean of many is a prediction. A state's shares are as our DFT code divides it among the atoms, and another division would give other shares.", "caution": "Some of these results are doubtful; see the notes after them.", "zero_of_the_shifts": "The blank only adds HfO₂ to HfO₂, which should shift nothing, yet its vacuum step lies 0.21 ± 0.05 V from that of the stack with no layer, for an unknown cause. So the zero of these shifts is unsure by about that much, and those from the blank were mostly more negative than the measured ones.", "threshold_shift_of_all_cells_V": {"mean": -0.228, "standard_error": 0.063, "cells": 125, "mean_from_the_stack_with_no_layer": -0.016}, "r2SCAN": {"vacuum_step_hafnia_less_silica_eV": -1.68, "slab_gap_eV": 1.218, "highest_filled_state_shares": {"Si": 0.03, "O": 0.94, "Hf": 0.01, "U": 0.0, "Nd": 0.02}, "lowest_empty_state_shares": {"Si": 0.0, "O": 0.1, "Hf": 0.01, "U": 0.9, "Nd": 0.0}, "threshold_shift_V": -0.013, "largest_force_left_eV_per_angstrom": 0.058, "dopants": {"Nd": {"effective_coordination_number": 4.31, "oxygen_bond_angstrom": 2.334, "share_of_its_oxygens_on_Si": 0.67, "share_of_its_oxygens_on_Hf": 0.56}, "U": {"effective_coordination_number": 3.75, "oxygen_bond_angstrom": 1.943, "share_of_its_oxygens_on_Si": 0.33, "share_of_its_oxygens_on_Hf": 0.44}}, "Si_O_Si_bridges": 39, "oxygens_on_one_Si": 19, "O_O_bonds": 0}, "structure_from_the_learned_potentials": {"cell_angstrom": [10.5, 10.5, 28.0], "elements": "Si Si O O O Si O Si Si O O Si O O Si O O O O O O Si O O Si Si Si Si O O O Si O O O O Si O Si O O O O O Si O O O Si O O Si O Si O O Si O O O Si O Si O O O O O Si O Si O Hf O Hf O O O O O O O O O Hf Hf Hf Hf O O O O O O O Hf Hf Hf O O O O O Hf Hf O O O O Hf O Hf O O O Hf O Hf Hf O Hf O O Hf O O O O Hf Hf Hf O Hf O O O O O Hf O Hf O O O O U O O O Nd Nd U O O O O O", "tags": "1101001110111000010010110100001001100010000000110111110001011111001110111111111111212121212221121122212222212222121221221212122121211121211112221111111111111", "positions_angstrom": [[3.222, 5.112, 14.191], [5.644, 7.48, 9.389], [6.332, 1.3, 5.087], [5.709, 3.335, 16.328], [5.314, 8.679, 8.295], [4.929, 1.329, 5.941], [4.538, 1.715, 14.526], [8.525, 4.974, 10.18], [0.584, 0.488, 12.526], [9.841, 3.925, 6.814], [6.234, 0.928, 11.84], [7.895, 1.32, 15.83], [1.666, 3.238, 11.154], [1.359, 10.039, 5.334], [8.41, 9.022, 7.282], [3.289, 8.158, 5.514], [5.456, 6.79, 6.311], [10.065, 4.593, 10.556], [3.045, 9.826, 7.527], [9.927, 9.384, 6.852], [4.418, 6.524, 9.868], [8.284, 3.799, 7.276], [1.946, 5.266, 9.589], [1.633, 1.626, 13.17], [10.483, 0.13, 5.979], [8.97, 9.08, 13.087], [7.74, 1.018, 5.862], [6.879, 6.454, 7.005], [4.402, 2.863, 6.021], [0.426, 1.409, 6.849], [10.171, 1.288, 11.456], [3.821, 6.833, 6.293], [3.861, 0.31, 5.251], [7.656, 4.424, 11.406], [1.942, 6.153, 14.223], [8.003, 7.577, 6.676], [0.567, 2.962, 7.241], [3.082, 6.84, 7.772], [0.95, 4.024, 10.002], [7.867, 2.301, 6.848], [8.279, 9.181, 8.874], [9.19, 0.723, 5.108], [6.716, 6.516, 8.624], [3.444, 5.372, 5.667], [4.472, 10.071, 8.3], [1.948, 3.514, 6.666], [7.422, 9.14, 13.588], [4.413, 0.002, 9.875], [2.856, 9.693, 5.897], [8.885, 7.388, 16.479], [9.306, 5.235, 14.742], [3.327, 5.753, 8.931], [6.555, 8.083, 10.593], [5.748, 3.871, 17.885], [8.104, 3.951, 8.868], [0.556, 2.949, 8.859], [3.469, 4.04, 6.616], [1.536, 9.666, 12.349], [7.447, 10.14, 6.644], [9.843, 10.394, 13.469], [4.321, 2.735, 15.704], [3.794, 1.91, 11.554], [2.576, 2.647, 12.308], [7.436, 1.466, 14.198], [3.98, 4.497, 8.122], [5.157, 0.792, 7.475], [2.26, 9.025, 15.12], [8.934, 8.862, 11.458], [4.705, 0.597, 11.366], [7.414, 4.981, 6.58], [8.176, 8.168, 10.215], [8.789, 2.753, 15.776], [7.676, 6.866, 18.313], [0.729, 7.89, 17.108], [7.551, 0.534, 19.023], [2.195, 5.374, 18.991], [9.343, 2.549, 19.308], [6.425, 0.261, 16.008], [9.674, 7.79, 13.816], [9.496, 10.485, 19.005], [3.518, 2.296, 17.069], [9.41, 5.423, 18.34], [2.309, 9.531, 22.904], [5.812, 7.47, 19.2], [2.307, 2.847, 21.378], [2.262, 3.919, 17.588], [5.806, 8.095, 21.384], [9.561, 9.276, 17.317], [4.057, 6.692, 20.898], [7.605, 1.807, 17.532], [9.308, 9.527, 22.909], [7.556, 9.214, 21.091], [2.306, 1.47, 22.851], [9.4, 7.827, 19.174], [0.771, 10.478, 17.208], [4.059, 0.181, 22.476], [2.343, 9.23, 17.545], [8.985, 3.514, 17.585], [2.307, 6.721, 22.854], [0.557, 9.214, 21.088], [0.56, 6.693, 20.897], [4.425, 4.826, 17.999], [0.557, 3.964, 21.086], [5.807, 2.847, 21.379], [7.558, 0.18, 22.477], [2.305, 4.279, 22.905], [7.555, 6.694, 20.898], [5.577, 2.738, 19.08], [4.056, 1.443, 20.895], [7.558, 5.43, 22.477], [0.56, 1.442, 20.893], [9.307, 2.846, 21.378], [4.531, 6.034, 14.161], [5.808, 4.275, 22.908], [5.633, 10.434, 18.956], [4.057, 5.431, 22.479], [7.558, 1.442, 20.894], [5.612, 9.125, 17.027], [0.558, 5.43, 22.476], [9.308, 6.717, 22.851], [0.618, 1.298, 18.782], [4.058, 3.965, 21.09], [2.27, 7.909, 19.239], [9.307, 8.096, 21.382], [2.35, 2.637, 19.253], [4.06, 9.217, 21.087], [9.307, 1.466, 22.847], [3.452, 7.604, 12.04], [2.308, 8.097, 21.381], [4.013, 1.154, 18.757], [0.558, 0.181, 22.474], [3.94, 10.342, 17.127], [3.964, 6.629, 18.813], [5.123, 8.833, 14.858], [5.807, 9.525, 22.913], [2.345, 0.078, 19.135], [9.308, 4.277, 22.906], [3.866, 7.811, 17.242], [5.878, 0.129, 13.995], [7.125, 4.71, 18.028], [0.537, 6.541, 18.732], [5.808, 1.465, 22.846], [7.558, 3.965, 21.088], [5.804, 6.716, 22.854], [7.54, 9.149, 17.984], [10.488, 6.531, 15.329], [3.261, 4.073, 15.526], [0.999, 5.387, 16.738], [8.92, 0.057, 16.019], [6.593, 6.96, 14.474], [8.262, 2.29, 12.16], [2.964, 8.466, 13.499], [3.126, 3.971, 13.061], [6.412, 7.187, 16.673], [0.527, 2.893, 17.451], [4.339, 10.076, 12.609], [8.712, 6.629, 10.038]]}, "structure_after_r2SCAN": {"cell_angstrom": [10.5, 10.5, 28.0], "elements": "Si Si O O O Si O Si Si O O Si O O Si O O O O O O Si O O Si Si Si Si O O O Si O O O O Si O Si O O O O O Si O O O Si O O Si O Si O O Si O O O Si O Si O O O O O Si O Si O Hf O Hf O O O O O O O O O Hf Hf Hf Hf O O O O O O O Hf Hf Hf O O O O O Hf Hf O O O O Hf O Hf O O O Hf O Hf Hf O Hf O O Hf O O O O Hf Hf Hf O Hf O O O O O Hf O Hf O O O O U O O O Nd Nd U O O O O O", "tags": "1101001110111000010010110100001001100010000000110111110001011111001110111111111111212121212221121122212222212222121221221212122121211121211112221111111111111", "positions_angstrom": [[3.104, 5.16, 14.095], [5.638, 7.476, 9.381], [6.332, 1.3, 5.087], [5.546, 3.316, 16.198], [5.314, 8.679, 8.295], [4.929, 1.329, 5.941], [4.385, 1.702, 14.392], [8.519, 4.957, 10.185], [0.466, 0.678, 12.447], [9.841, 3.925, 6.814], [6.156, 0.848, 11.791], [7.758, 1.416, 15.713], [1.708, 3.277, 11.088], [1.359, 10.039, 5.334], [8.41, 9.022, 7.282], [3.289, 8.158, 5.514], [5.456, 6.79, 6.311], [10.07, 4.636, 10.546], [3.045, 9.826, 7.527], [9.927, 9.384, 6.852], [4.421, 6.518, 9.877], [8.284, 3.799, 7.276], [1.919, 5.298, 9.549], [1.52, 1.765, 13.157], [10.483, 0.13, 5.979], [8.96, 9.181, 13.064], [7.74, 1.018, 5.862], [6.879, 6.454, 7.005], [4.402, 2.863, 6.021], [0.426, 1.409, 6.849], [10.113, 1.459, 11.335], [3.821, 6.833, 6.293], [3.861, 0.31, 5.251], [7.64, 4.366, 11.384], [1.765, 6.124, 14.147], [8.003, 7.577, 6.676], [0.567, 2.962, 7.241], [3.082, 6.84, 7.772], [0.936, 4.052, 9.973], [7.867, 2.301, 6.848], [8.279, 9.181, 8.874], [9.19, 0.723, 5.108], [6.716, 6.516, 8.624], [3.444, 5.372, 5.667], [4.472, 10.071, 8.3], [1.948, 3.514, 6.666], [7.438, 9.07, 13.616], [4.337, -0.013, 9.856], [2.856, 9.693, 5.897], [8.722, 7.343, 16.362], [8.761, 5.688, 14.299], [3.324, 5.756, 8.929], [6.54, 8.092, 10.589], [5.604, 3.854, 17.755], [8.104, 3.951, 8.868], [0.556, 2.949, 8.859], [3.469, 4.04, 6.616], [1.397, 9.837, 12.305], [7.447, 10.14, 6.644], [9.661, 10.619, 13.336], [4.164, 2.722, 15.571], [3.736, 1.865, 11.56], [2.55, 2.68, 12.275], [7.291, 1.5, 14.095], [3.98, 4.497, 8.122], [5.157, 0.792, 7.475], [2.191, 9.1, 15.012], [8.926, 8.852, 11.461], [4.618, 0.546, 11.342], [7.414, 4.981, 6.58], [8.16, 8.165, 10.21], [8.612, 2.889, 15.624], [7.477, 6.843, 18.241], [0.601, 7.768, 16.904], [7.379, 0.564, 18.855], [1.969, 5.384, 18.628], [9.195, 2.539, 19.173], [6.282, 0.33, 15.933], [9.969, 8.11, 13.837], [9.31, 10.467, 18.84], [3.34, 2.259, 16.909], [9.21, 5.409, 18.391], [2.136, 9.506, 22.755], [5.625, 7.468, 19.08], [2.134, 2.822, 21.229], [2.024, 3.835, 17.382], [5.633, 8.071, 21.235], [9.374, 9.267, 17.137], [3.884, 6.668, 20.749], [7.5, 1.887, 17.399], [9.135, 9.502, 22.76], [7.384, 9.19, 20.942], [2.133, 1.446, 22.702], [9.231, 7.858, 19.03], [0.606, 10.384, 17.076], [3.886, 0.157, 22.326], [2.197, 9.18, 17.384], [8.893, 3.556, 17.466], [2.134, 6.696, 22.704], [0.384, 9.19, 20.939], [0.387, 6.669, 20.748], [4.281, 4.79, 17.906], [0.384, 3.94, 20.936], [5.634, 2.823, 21.229], [7.385, 0.156, 22.328], [2.132, 4.255, 22.756], [7.383, 6.67, 20.748], [5.439, 2.707, 18.934], [3.883, 1.419, 20.745], [7.385, 5.406, 22.328], [0.387, 1.418, 20.744], [9.134, 2.822, 21.229], [4.346, 6.16, 14.035], [5.636, 4.251, 22.758], [5.48, 10.44, 18.843], [3.884, 5.406, 22.33], [7.386, 1.418, 20.745], [5.464, 9.108, 16.881], [0.385, 5.406, 22.327], [9.135, 6.693, 22.702], [0.447, 1.216, 18.65], [3.885, 3.94, 20.941], [2.099, 7.881, 19.092], [9.134, 8.072, 21.233], [2.178, 2.637, 19.088], [3.888, 9.192, 20.938], [9.134, 1.442, 22.698], [2.982, 7.622, 11.856], [2.136, 8.072, 21.232], [3.848, 1.128, 18.615], [0.385, 0.157, 22.325], [3.788, 10.306, 17.011], [3.792, 6.595, 18.65], [5.077, 8.848, 14.81], [5.634, 9.5, 22.763], [2.182, 0.05, 18.984], [9.135, 4.253, 22.756], [3.719, 7.768, 17.086], [5.772, 0.122, 13.944], [6.97, 4.707, 17.893], [0.309, 6.555, 18.622], [5.636, 1.44, 22.696], [7.385, 3.94, 20.939], [5.632, 6.691, 22.704], [7.376, 9.149, 17.824], [10.25, 6.511, 15.142], [3.119, 4.1, 15.42], [0.427, 5.127, 16.455], [8.782, 0.141, 15.916], [6.471, 6.962, 14.414], [8.099, 2.222, 12.038], [2.71, 8.483, 13.362], [3.146, 4.016, 12.972], [6.253, 7.133, 16.608], [0.36, 2.737, 17.278], [4.246, 9.983, 12.544], [8.674, 6.62, 10.067]]}, "notes_on_the_results": {"known_limit": "Where our DFT code holds a lanthanide's 4f shell in the core, it uses pslibrary's PAW files with an added f projector. That projector was set by agreement with VASP, so a repeat in VASP isn't wholly independent. "}, "run_times": ["melt and quench of 2 cells with the learned potential PET-MAD, 64 runs (157 atoms): 1,991 to 5,179 s each on 4 vCPUs (AMD EPYC, Intel Xeon).", "r²SCAN relaxation in our DFT code, 126 runs (157 atoms): 367 to 2,082 s each on 16 vCPUs (AMD EPYC, Intel Xeon).", "HSE06 single point in our DFT code, 4 runs (157 atoms): 545 to 947 s each on 16 vCPUs (AMD EPYC)."]}